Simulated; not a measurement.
{"formula": "Y3Au4Si4", "space_group": "Immm", "property": "relaxed structure and formation energy", "method": {"name": "r²SCAN", "program": "our DFT code", "known_error": "On alloys and other crystals with few anions or none in our tests, it missed measured formation enthalpies by 0.05 eV per atom and volumes by 1.5% on average. Its competing phases and elements may have used any of our builds. Put on one zero, their energies agreed within 0.13 meV per atom in nine of ten, but about one magnetic run in fifty ended in another state."}, "notes": ["A learned potential took the relaxation's first steps, and DFT finished it. No distortion of lower symmetry was looked for, except any that an order of spins or orbitals brings, so the crystal may be unstable against one.", "The values with spin–orbit coupling rest on a further run, with no atom moved. All the others leave it out. In our tests on six compounds, our DFT code and VASP differed by 0.01 eV per atom on average in the coupling's effect on the formation energy.", "The hull is built from a list of measured and predicted phases of these elements, in the same method. Most of those were relaxed by a learned potential and then loosely by DFT, which in a few left the potential's cell as it was.", "In our tests the cohesive energies of 22 transition metals missed by 0.4 eV per atom on average, and a compound carries its elements' errors in proportion.", "The states at the Fermi level are averaged over about 0.1 eV.", "A label such as Y1 counts that element's sites, in the structure's order.", "The formation energy is relative to hcp Y (ferromagnetic in r²SCAN, unlike the real metal; the moments lower that metal by about 40 meV per Y atom), fcc Au and diamond Si."], "structure": {"cell": {"a": 4.276, "b": 6.922, "c": 14.143}, "sites": [["Y", "2a", 0, 0, 0], ["Y", "4j", 0.5, 0, 0.3736], ["Au", "8l", 0, 0.2995, 0.3349], ["Si", "4h", 0, 0.1755, 0.5], ["Si", "4i", 0, 0, 0.2165]], "relaxed_in": "r²SCAN", "before_relaxation": {"source": "a guess, made by putting other elements into another crystal's structure, and relaxing or resizing it with learned potentials", "space_group": "Immm", "cell": {"a": 4.285, "b": 6.951, "c": 14.127}, "sites": [["Y", "2a", 0, 0, 0], ["Y", "4j", 0.5, 0, 0.3758], ["Au", "8l", 0, 0.2987, 0.3331], ["Si", "4h", 0, 0.1772, 0.5], ["Si", "4i", 0, 0, 0.2162]]}}, "values": {"formation_energy_eV_per_atom": -0.753, "energy_above_hull_meV_per_atom": 41, "cohesive_energy_eV_per_atom": 4.82, "band_gap_eV": 0.0, "states_at_fermi_level_per_eV_per_atom": 0.19, "unenhanced_sommerfeld_coefficient_mJ_per_K2_per_mol_of_atoms": 0.45, "density_g_per_cm3": 9.26, "volume_Å3_per_atom": 19.03, "magnetic_order": "none", "formation_energy_with_spin_orbit_eV_per_atom": -0.773, "band_gap_with_spin_orbit_eV": 0.0, "states_at_fermi_level_with_spin_orbit_per_eV_per_atom": 0.19, "dimensions_of_bonding": 3, "is_polar": false, "nearest_neighbours_Å": {"Si–Si": 2.43, "Au–Si": 2.49, "Y–Au": 3.03, "Y–Si": 3.04}, "neighbours": {"Y1": "6 Si (2 at 3.06 and 4 at 3.10 Å) and 8 Au at 3.46 Å", "Y2": "6 Au (4 at 3.03 and 2 at 3.26 Å), 6 Si (4 at 3.04 and 2 at 3.08 Å) and 1 Y at 3.57 Å [2 more Si at 3.69 Å]", "Au": "4 Si (1 at 2.49, 2 at 2.65 and 1 at 2.66 Å), 1 Au at 2.78 Å and 5 Y (2 at 3.03, 1 at 3.26 and 2 at 3.46 Å) [2 more Au at 3.29 Å]", "Si1": "1 Si at 2.43 Å, 2 Au at 2.49 Å and 6 Y (4 at 3.04 and 2 at 3.10 Å)", "Si2": "6 Au (4 at 2.65 and 2 at 2.66 Å) and 3 Y (1 at 3.06 and 2 at 3.08 Å) [2 more Y at 3.69 Å]"}, "lowest_mixture_of_other_formulas": [{"formula": "YAuSi", "space_group": "P6_3mc", "share_of_atoms": 0.545, "formation_energy_eV_per_atom": -0.918, "structure_is_from": "the Materials Project"}, {"formula": "YAu2Si", "space_group": "Pnma", "share_of_atoms": 0.364, "formation_energy_eV_per_atom": -0.753, "structure_is_by_analogy": true}, {"formula": "Si", "share_of_atoms": 0.091}], "energy_above_that_mixture_meV_per_atom": 22}, "notes_on_the_results": {"notes": ["The crystal lies 41 meV per atom above another structure of this formula, one from OQMD in space group Immm too but with its atoms arranged differently. That structure has a formation energy of −0.793 eV per atom and 19.7 Å³ per atom, and is listed with 11 atoms in its primitive cell. On its own mesh of k-points, that structure's gap is zero in r²SCAN.", "The relaxed crystal is itself among the listed phases, one built by analogy with a form of Y₃Cu₄Si₄.", "No lower state came from starting with parallel spins."]}, "run_times": {"relaxation_and_ground_state": ["The learned potential PET-MAD, first guess at the structure, which DFT may not use (11 atoms): 11 s on 4 vCPUs (AMD EPYC).", "Our DFT code, r²SCAN single point, 5 runs (11 atoms): from 10 s (160 k-points, light settings) to 18 s (432 k-points) on 4 vCPUs (AMD EPYC), summing to 75 s.", "Our DFT code, r²SCAN relaxation (11 atoms, 192 k-points, 6 steps): 10 s on 16 vCPUs (AMD EPYC).", "Our DFT code, r²SCAN single point with band energies (11 atoms, 240 k-points, bands at 171 k-points): 12 s on 16 vCPUs (AMD EPYC).", "Our DFT code, r²SCAN single point with density of states (11 atoms, 135 k-points, 1,080-point k-mesh for the density of states): 5 s on 16 vCPUs (AMD EPYC).", "Our DFT code, r²SCAN+SOC single point with density of states (11 atoms, 135 k-points, 1,080-point k-mesh for the density of states): 30 s on 16 vCPUs (AMD EPYC).", "Together these used 21 vCPU-minutes."]}}